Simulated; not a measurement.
{"formula": "LiNbCl6", "space_group": "R-3", "property": "point defect", "of": {"defect": "Dy on Li's site"}, "method": {"name": "DD-RSH-CAM supercell at one k-point, with the atoms held where r²SCAN+rVV10 left them after a search in PBEsol, and corrected for its size, with the 4f electrons of Dy held in the core, as many as Dy³⁺ has", "program": "VASP 6.6.1, with our DFT code for the band gap and the permittivities, and pydefect 0.10.1 for the correction", "known_error": "This sort of defect wasn't checked systematically, but donors' levels deeper than 0.1 eV were 0.4 eV from measured ones on average, and anion vacancies' 0.2 eV; any level at which the 4f shell of Dy gains or loses an electron is missing, and so is any charge that needs one."}, "notes": ["Charges from +2 to 0 were calculated, in a supercell of 48 atoms whose images lie 10.9 Å apart. There, at one mean-value k-point, away from Γ, VASP relaxed nine defect structures with PBEsol, and then, with r²SCAN+rVV10, the best at each charge that the defect held. A relaxation stops, often at its first step in the second functional, once it is predicted to gain under 4 meV more in the first or 8 meV in the second, and that gain is counted. One that runs out of steps may have up to 50 meV left. The size correction (after Kumagai and Oba) uses a static permittivity of 13.7 to 18.7 by axis.", "The 4f electrons of Dy are held in the core, so any band edge, level or trapping that they would bring is left out.", "Only the nearest neighbours are listed, so longer bonds may be left out.", "The remaining notes are on the crystal's structure and ground state.", "The gap of a halide in r²SCAN+rVV10 is typically 25 to 35% too narrow, by our tests."], "caution": "Some of these results are doubtful; see the notes after them.", "structure": {"cell": {"a": 6.137, "c": 16.871}, "sites": [["Li", "3a", 0, 0, 0], ["Nb", "3b", 0, 0, 0.5], ["Cl", "18f", 0, 0.3153, 0.5805]], "relaxed_in": "r²SCAN+rVV10", "starting_structure": "a calculated one from the Alexandria database"}, "values": {"host_band_gap_eV": 4.26, "stable_charges": [2, 1, 0], "further_charges_may_be_stable": true, "transition_levels": [{"charges": "+2/+1", "above_valence_band_eV": 3.1, "below_conduction_band_eV": 1.16}, {"charges": "+1/0", "above_valence_band_eV": null, "below_conduction_band_eV": null}]}, "ground_state": {"method": "r²SCAN+rVV10", "program": "our DFT code", "energy_above_hull_meV_per_atom": 21, "magnetic_order": "none"}, "notes_on_the_results": {"notes": ["The perfect crystal gains by a distortion that a defect or a carrier set off in another calculation, so it is probably unstable at 0 K, and these numbers are for the undistorted form.", "VASP then ran DD-RSH-CAM on two of the defect's structures and on the perfect cell, with the atoms held. Those are the states that were stable in r²SCAN or might become so, and the hybrid hasn't tested any other charge. The valence-band top is the perfect cell's highest level, moved by r²SCAN's step from its k-point to the true top, and the gap of 4.3 eV is DD-RSH-CAM's by our DFT code. DD-RSH-CAM's share of exact exchange falls from 100% at short range to 24% at long range, which is the inverse of the crystal's electronic permittivity, and is half way between at 0.4 Å. Where a band edge is made of d levels whose shell isn't full, DD-RSH-CAM's gap can be far too wide: by 1 to 3 eV in the monoxides from MnO to NiO (Liu et al., 2020, J. Phys.: Condens. Matter 32, 015502). In our tests it is 0.7 eV too wide in TiO₂, whose shell is empty, and in LiCoO₂, whose cobalt has no moment, it is 6.5 eV where HSE06 gives 4.2.", "As the Fermi level rises through the gap, the defect's charge goes from +2 to +1, then 0. (+2/+1) lies 3.10 eV above the valence-band top and 1.16 eV below the conduction-band bottom. (+1/0) isn't settled: at a charge of 0, a further electron may well be held like the one before it, but this method can't show by how much. It isn't known whether the defect can turn negative.", "Counting from the valence-band top, the study from r²SCAN+rVV10's energies, in HSE06's gap of 3.1 eV, has (+2/+1) at 2.46 eV; (+1/0) not settled. That puts (+2/+1) 0.67 eV below HSE06's conduction-band bottom. That study's energy at a charge of +1 isn't plain r²SCAN's, whose self-interaction tends to spread a carrier. The trapped electron's energy is taken from its orbital, as calculated in the same structure without that carrier.", "At a charge of +2, it has 6 Cl at 2.63 Å, where Li had 6 Cl at 2.56 Å. At a charge of +1, with one unpaired electron and 96% of the atoms' spin on one Nb, it has 6 Cl at 2.58 to 2.68 Å, where Li had 6 Cl at 2.56 Å.", "With self-interaction taken out, the study in r²SCAN traps an electron 0.67 eV from the conduction-band bottom, at a charge of +1. Methods can differ by half an eV or more on such a carrier, even on one structure."]}, "run_times": {"this_property": ["Our DFT code, r²SCAN DFPT permittivity and Born charges with their ground state (8 atoms, 98 k-points, further k-points of its own for the field's response): 21 s on 16 vCPUs (Intel Xeon).", "Our DFT code, RPA@r²SCAN dielectric matrix at one q-point with its ground state (8 atoms, 4 k-points, 765 empty bands, 150 eV screening cutoff): 11 s on 16 vCPUs (Intel Xeon).", "Our DFT code, DD-RSH-CAM single point (8 atoms, 4×4×4 k-mesh): 23 s on 16 vCPUs (AMD EPYC).", "Our DFT code, DD-RSH-CAM's screened stand-in single point with band energies (8 atoms, 4×4×4 k-mesh, bands at 3 k-points): 40 s on 16 vCPUs (Intel Xeon).", "Our DFT code, r²SCAN single point, 2 runs (8 atoms): 3 s (4×4×4 k-mesh) and 5 s (6×6×6 k-mesh) on 4 vCPUs (Intel Xeon).", "Our DFT code, r²SCAN single point with band energies, 4 runs (8 atoms): from 4 s (4×4×4 k-mesh, bands at 26 k-points) to 5 s (4×4×4 k-mesh, bands at 30 k-points) on 4 vCPUs (Intel Xeon), summing to 18 s.", "Our DFT code, HSE06 single point with band energies (8 atoms, 4×4×4 k-mesh, bands at 3 k-points): 22 s on 16 vCPUs (AMD EPYC).", "Our DFT code, r²SCAN DFPT Γ-point phonons, permittivity and Born charges with their ground state (8 atoms, 98 k-points, further k-points of its own for the field's response): 18 s on 16 vCPUs (AMD EPYC).", "pydefect, finite-size charge corrections, 11 runs: 2 to 4 s each on 4 vCPUs (AMD EPYC), summing to 25 s.", "Its runs, timed or not, include those on the perfect crystal, and the semilocal search for the defect's structures."]}}